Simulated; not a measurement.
{"formula": "Ta3Rh5", "space_group": "Cmmm", "property": "relaxed structure and formation energy", "method": {"name": "r²SCAN", "program": "dft", "known_error": "On alloys and other crystals with few anions or none in our tests, it missed measured formation enthalpies by 0.05 eV per atom and volumes by 1.5% on average. Its competing phases and elements may have used one too. Put on one zero, their energies agreed within 0.13 meV per atom in nine of ten, but about one magnetic run in fifty ended in another state."}, "notes": ["A learned potential took the relaxation's first steps, and DFT finished it. No distortion of lower symmetry was looked for, except any that an order of spins or orbitals brings, so the crystal may be unstable against one.", "The values with spin–orbit coupling rest on a further run, with no atom moved. All the others leave it out.", "The hull is built from a list of measured and predicted phases of these elements, in the same method. Most of those were relaxed by a learned potential and then loosely by DFT, which in a few left the potential's cell as it was.", "In our tests the cohesive energies of 22 transition metals missed by 0.4 eV per atom on average, and a compound carries its elements' errors in proportion.", "The states at the Fermi level are averaged over about 0.1 eV.", "A label such as Ta1 counts that element's sites, in the structure's order.", "The formation energy is relative to bcc Ta and fcc Rh."], "caution": "Some of these results are doubtful; see the notes after them.", "values": {"formation_energy_eV_per_atom": -0.567, "energy_above_hull_meV_per_atom": 39, "cohesive_energy_eV_per_atom": 6.95, "band_gap_eV": 0.0, "states_at_fermi_level_per_eV_per_atom": 0.68, "unenhanced_sommerfeld_coefficient_mJ_per_K2_per_mol_of_atoms": 1.61, "density_g_per_cm3": 14.44, "volume_Å3_per_atom": 15.2, "magnetic_order": "none", "formation_energy_with_spin_orbit_eV_per_atom": -0.572, "band_gap_with_spin_orbit_eV": 0.0, "states_at_fermi_level_with_spin_orbit_per_eV_per_atom": 0.67, "dimensions_of_bonding": 3, "is_polar": false, "nearest_neighbours_Å": {"Ta–Rh": 2.64}, "neighbours": {"Ta1": "8 Rh (4 at 2.64 and 4 at 2.77 Å) and 4 Ta at 3.04 Å [cuboctahedron]", "Ta2": "10 Rh at 2.65 to 2.89 Å and 2 Ta at 3.04 Å [cuboctahedron]", "Rh1": "4 Ta at 2.65 Å and 8 Rh (4 at 2.77 and 4 at 2.84 Å) [cuboctahedron]", "Rh2": "6 Ta (4 at 2.75 and 2 at 2.77 Å) and 6 Rh (2 at 2.77 and 4 at 2.84 Å) [cuboctahedron]", "Rh3": "6 Ta (2 at 2.64, 2 at 2.69 and 2 at 2.89 Å) and 6 Rh at 2.84 Å [cuboctahedron]"}, "lowest_mixture_of_other_formulas": [{"formula": "TaRh2", "space_group": "I4_1/amd", "share_of_atoms": 0.9, "formation_energy_eV_per_atom": -0.633, "structure_is_from": "our own calculations"}, {"formula": "Ta3Rh", "space_group": "Pm-3n", "share_of_atoms": 0.1, "formation_energy_eV_per_atom": -0.364, "structure_is_by_analogy": true}], "energy_above_that_mixture_meV_per_atom": 39}, "structure": {"cell": {"a": 7.558, "b": 8.124, "c": 3.96}, "sites": [["Ta", "2a", 0, 0, 0], ["Ta", "4j", 0, 0.2833, 0.5], ["Rh", "2b", 0.5, 0, 0], ["Rh", "4e", 0.25, 0.25, 0], ["Rh", "4h", 0.2305, 0, 0.5]], "relaxed_in": "r²SCAN", "before_relaxation": {"source": "a calculated one from the Alexandria database", "space_group": "Cmmm", "cell": {"a": 7.657, "b": 8.152, "c": 3.983}, "sites": [["Ta", "2a", 0, 0, 0], ["Ta", "4j", 0, 0.2799, 0.5], ["Rh", "2b", 0.5, 0, 0], ["Rh", "4e", 0.25, 0.25, 0], ["Rh", "4h", 0.2328, 0, 0.5]]}}, "notes_on_the_results": {"notes": ["Learned potentials relaxed some other structures of this formula and put them higher, and DFT didn't calculate them, so one may still be lower. The nearest is in space group Amm2, and is estimated to lie about 40 meV per atom higher.", "The relaxed crystal is itself among the listed phases, one from Alexandria.", "No lower state came from starting with parallel or opposed spins. The first, coarse run had moments, which died in the relaxation."]}, "run_times": {"relaxation_and_ground_state": ["The learned potential PET-MAD, first guess at the structure, which DFT may not use (8 atoms): 15 s on 4 vCPUs (AMD EPYC).", "r²SCAN single point, 8 runs (8 atoms): from 6 s (288 k-points, light settings) to 21 s (792 k-points) on 4 vCPUs (AMD EPYC), summing to 87 s.", "r²SCAN single point, 4 runs (16 atoms, spin-polarised, light settings): from 9 s (5×5×5 k-mesh) to 17 s (160 k-points) on 16 vCPUs (AMD EPYC), summing to 48 s.", "r²SCAN relaxation, 3 runs (8 atoms): from 12 s (792 k-points, 4 steps) to 13 s (300 k-points, spin-polarised, 6 steps) on 16 vCPUs (AMD EPYC), summing to 38 s.", "r²SCAN single point with band energies (8 atoms, 360 k-points, bands at 283 k-points): 9 s on 16 vCPUs (AMD EPYC).", "r²SCAN single point with density of states (8 atoms, 192 k-points, 1,536-point k-mesh for the density of states): 9 s on 16 vCPUs (AMD EPYC).", "r²SCAN+SOC single point with density of states (8 atoms, 192 k-points, 1,536-point k-mesh for the density of states): 29 s on 16 vCPUs (AMD EPYC).", "Together these used 42 vCPU-minutes."]}}